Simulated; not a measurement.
{"formula": "Sr2Ir3PdGa4", "space_group": "P-4m2", "property": "relaxed structure and formation energy", "method": {"name": "r²SCAN", "program": "our DFT code", "known_error": "On alloys and other crystals with few anions or none in our tests, it missed measured formation enthalpies by 0.05 eV per atom and volumes by 1.5% on average. Its competing phases and elements may have used any of our builds. Put on one zero, their energies agreed within 0.13 meV per atom in nine of ten, but about one magnetic run in fifty ended in another state."}, "notes": ["A learned potential took the relaxation's first steps, and DFT finished it. No distortion of lower symmetry was looked for, except any that an order of spins or orbitals brings, so the crystal may be unstable against one.", "The values with spin–orbit coupling rest on a further run, with no atom moved. All the others leave it out. In our tests on six compounds, our DFT code and VASP differed by 0.01 eV per atom on average in the coupling's effect on the formation energy.", "The hull is built from a list of measured and predicted phases of these elements, in the same method. Most of those were relaxed by a learned potential and then loosely by DFT, which in a few left the potential's cell as it was.", "In our tests the cohesive energies of 22 transition metals missed by 0.4 eV per atom on average, and a compound carries its elements' errors in proportion.", "The states at the Fermi level are averaged over about 0.1 eV.", "A label such as Ir1 counts that element's sites, in the structure's order.", "Our list of phases has no other structure of this formula, so none was compared."], "values": {"formation_energy_eV_per_atom": -0.675, "energy_above_hull_meV_per_atom": 23, "cohesive_energy_eV_per_atom": 4.72, "band_gap_eV": 0.0, "states_at_fermi_level_per_eV_per_atom": 0.38, "unenhanced_sommerfeld_coefficient_mJ_per_K2_per_mol_of_atoms": 0.9, "density_g_per_cm3": 9.87, "volume_Å3_per_atom": 19.13, "magnetic_order": "none", "formation_energy_with_spin_orbit_eV_per_atom": -0.655, "band_gap_with_spin_orbit_eV": 0.0, "states_at_fermi_level_with_spin_orbit_per_eV_per_atom": 0.41, "dimensions_of_bonding": 3, "is_polar": false, "nearest_neighbours_Å": {"Ir–Ga": 2.52, "Pd–Ga": 2.52, "Sr–Ga": 3.3}, "neighbours": {"Sr": "8 Ga (4 at 3.30 and 4 at 3.37 Å), 6 Ir (4 at 3.31 and 2 at 3.33 Å) and 2 Pd at 3.33 Å", "Ir1": "4 Ga at 2.52 Å, 4 Pd at 3.05 Å and 4 Sr at 3.33 Å [distorted cuboctahedron]", "Ir2": "5 Ga (1 at 2.52 and 4 at 2.53 Å) and 4 Sr at 3.31 Å", "Pd": "4 Ga at 2.52 Å, 4 Ir at 3.05 Å and 4 Sr at 3.33 Å [distorted cuboctahedron]", "Ga1 and Ga2": "4 Ir at 2.53 Å, 4 Ga at 3.05 Å and 4 Sr at 3.37 Å", "Ga3": "3 Ir at 2.52 Å, 2 Pd at 2.52 Å and 4 Sr at 3.30 Å"}, "lowest_mixture_of_other_formulas": [{"formula": "SrIr2Ga2", "space_group": "Fddd", "share_of_atoms": 0.75, "formation_energy_eV_per_atom": -0.674, "structure_is_by_analogy": true}, {"formula": "SrPd3Ga2", "space_group": "P6/mmm", "share_of_atoms": 0.2, "formation_energy_eV_per_atom": -0.812, "structure_is_from": "OQMD"}, {"formula": "SrGa2", "space_group": "P6/mmm", "share_of_atoms": 0.05, "formation_energy_eV_per_atom": -0.602, "structure_is_from": "the Materials Project"}], "energy_above_that_mixture_meV_per_atom": 23}, "structure": {"cell": {"a": 4.317, "c": 10.263}, "sites": [["Sr", "2g", 0, 0.5, 0.2476], ["Ir", "1a", 0, 0, 0], ["Ir", "2g", 0, 0.5, 0.6278], ["Pd", "1b", 0.5, 0.5, 0], ["Ga", "1c", 0.5, 0.5, 0.5], ["Ga", "1d", 0, 0, 0.5], ["Ga", "2g", 0, 0.5, 0.8733]], "relaxed_in": "r²SCAN", "before_relaxation": {"source": "a calculated one from the Alexandria database", "space_group": "P-4m2", "cell": {"a": 4.35, "c": 10.395}, "sites": [["Sr", "2g", 0, 0.5, 0.2474], ["Ir", "1a", 0, 0, 0], ["Ir", "2g", 0, 0.5, 0.6286], ["Pd", "1b", 0.5, 0.5, 0], ["Ga", "1c", 0.5, 0.5, 0.5], ["Ga", "1d", 0, 0, 0.5], ["Ga", "2g", 0, 0.5, 0.8726]]}}, "notes_on_the_results": {"notes": ["The formation energy is relative to fcc Sr (ferromagnetic in r²SCAN, unlike the real metal; the moments lower that metal by about 8 meV per Sr atom), fcc Ir, fcc Pd (ferromagnetic in r²SCAN, unlike the real metal; the moments lower that metal by about 10 meV per Pd atom) and α-Ga.", "No lower state came from starting with parallel spins."]}, "run_times": {"relaxation_and_ground_state": ["The learned potential PET-MAD, first guess at the structure, which DFT may not use (10 atoms): 8 s on 4 vCPUs (Intel Xeon).", "Our DFT code, r²SCAN single point, 5 runs (10 atoms): from 13 s (192 k-points, light settings) to 27 s (486 k-points) on 4 vCPUs (AMD EPYC), summing to 99 s.", "Our DFT code, r²SCAN relaxation (10 atoms, 196 k-points, 5 steps): 30 s on 4 vCPUs (AMD EPYC).", "Our DFT code, r²SCAN single point with band energies (10 atoms, 256 k-points, bands at 126 k-points): 16 s on 16 vCPUs (AMD EPYC).", "Our DFT code, r²SCAN single point with density of states (10 atoms, 147 k-points, 1,176-point k-mesh for the density of states): 19 s on 16 vCPUs (AMD EPYC).", "Our DFT code, r²SCAN+SOC single point with density of states (10 atoms, 147 k-points, 1,176-point k-mesh for the density of states): 46 s on 16 vCPUs (AMD EPYC).", "Together these used 31 vCPU-minutes."]}}